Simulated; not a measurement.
{"formula": "PbZrO4", "space_group": "I4_1md", "property": "Seebeck coefficient against doping and temperature", "of": {"carriers": "electrons"}, "method": {"name": "Boltzmann equation at a constant relaxation time, on r²SCAN's bands with spin–orbit coupling", "program": "The DFT code and BoltzTraP2 26.3.1", "known_error": "In our only tests with gaps over 1 eV in r²SCAN, on three oxides and TiCoSb, whose gaps reach 2.2 eV, it fell short of all 14 measured coefficients, typically by a third."}, "notes": ["BoltzTraP2 interpolated the bands from 68 k-points that symmetry leaves distinct, and misses further points near the edges by about 1 meV.", "Each mass is that of one parabolic band with as many electrons and the same conductivity or Seebeck coefficient.", "The values without an axis are for grains of all orientations side by side.", "While one sign of carrier conducts, the coefficient depends on how the relaxation time changes with energy, and not on its length. The second set of values has scattering in proportion to the density of states, which in doped crystals missed measurements by more, nearly always falling short, and sometimes had the wrong sign.", "The highest power factor is sought among the dopings of 10¹⁷ to 10²¹ per cm³ that give the coefficient the carriers' own sign, and leave the Fermi level within 0.5 eV of the gap.", "Doping only moves the Fermi level in the static crystal's bands, which is crude at 10²¹ per cm³. Phonon drag and polarons are left out, and whether the crystal can be so doped or so heated isn't calculated.", "The remaining notes are on the crystal's structure and ground state.", "The gap in r²SCAN is typically 20 to 30% too narrow, by our tests."], "caution": "Some of these results are doubtful; see the notes after them.", "structure": {"cell": {"a": 6.94, "c": 6.709}, "sites": [["Pb", "4a", 0, 0, 0], ["Zr", "4a", 0, 0, 0.4937], ["O", "8b", 0, 0.3033, 0.5061], ["O", "8b", 0, 0.3074, 0.9905]], "relaxed_in": "r²SCAN", "starting_structure": "a calculated one from the Alexandria database"}, "values": {"net_doping_per_cm3": [1e+18, 1e+19, 1e+20, 1e+21], "seebeck_coefficient_microvolt_per_K": {"300 K": [-340, -158, -44, null], "600 K": [-431, -239, -86, null], "900 K": [-486, -291, -122, null]}, "seebeck_coefficient_with_scattering_by_density_of_states_microvolt_per_K": {"300 K": [-290, -117, -22, null], "600 K": [-379, -189, -47, null], "900 K": [-430, -236, -73, null]}, "seebeck_coefficient_by_axis_microvolt_per_K": {"a": {"300 K": [-341, -158, -44, null], "600 K": [-431, -239, -85, null], "900 K": [-486, -291, -121, null]}, "c": {"300 K": [-340, -158, -45, null], "600 K": [-432, -240, -87, null], "900 K": [-487, -292, -123, null]}}, "conductivity_over_relaxation_time_1e18_per_ohm_m_s": {"300 K": [0.09, 0.88, 7.7, null], "600 K": [0.085, 0.84, 7.5, null], "900 K": [0.081, 0.8, 7.2, null]}, "conductivity_over_relaxation_time_by_axis_1e18_per_ohm_m_s": {"a": {"300 K": [0.082, 0.81, 7.0, null], "600 K": [0.078, 0.77, 6.8, null], "900 K": [0.073, 0.73, 6.6, null]}, "c": {"300 K": [0.11, 1.0, 9.1, null], "600 K": [0.1, 0.99, 8.9, null], "900 K": [0.095, 0.94, 8.6, null]}}, "undoped_seebeck_coefficient_microvolt_per_K": {"900 K": -604}, "undoped_seebeck_coefficient_with_scattering_by_density_of_states_microvolt_per_K": {"900 K": -760}, "undoped_seebeck_coefficient_by_axis_microvolt_per_K": {"a": {"900 K": -577}, "c": {"900 K": -646}}, "undoped_conductivity_over_relaxation_time_1e18_per_ohm_m_s": {"900 K": 0.0017}, "undoped_conductivity_over_relaxation_time_by_axis_1e18_per_ohm_m_s": {"a": {"900 K": 0.0016}, "c": {"900 K": 0.0019}}, "undoped_carriers_of_each_sign_per_cm3": {"900 K": 1.8e+16}, "fermi_level_above_the_conduction_band_bottom_eV": {"300 K": [-0.04, 0.04, 0.24, null], "600 K": [-0.13, 0.0, 0.22, null], "900 K": [-0.25, -0.06, 0.2, null]}, "conductivity_mass_in_electron_masses": {"300 K": [0.31, 0.32, 0.36, null], "600 K": [0.33, 0.33, 0.37, null], "900 K": [0.35, 0.35, 0.39, null]}, "seebeck_mass_in_electron_masses": {"300 K": [0.3, 0.3, 0.32, null], "600 K": [0.31, 0.31, 0.32, null], "900 K": [0.32, 0.32, 0.33, null]}, "highest_power_factor_over_relaxation_time_1e10_W_per_m_K2_s": {"300 K": 2.2, "600 K": 6.1, "900 K": 11}, "doping_at_that_power_factor_per_cm3": {"300 K": 1e+19, "600 K": 4e+19, "900 K": 7e+19}, "seebeck_coefficient_at_that_power_factor_microvolt_per_K": {"300 K": -134, "600 K": -135, "900 K": -141}, "gap_of_these_bands_eV": 1.34}, "ground_state": {"method": "r²SCAN", "program": "dft", "energy_above_hull_meV_per_atom": 67, "magnetic_order": "none"}, "notes_on_the_results": {"notes": ["The bands have a gap of 1.34 eV, against a gap of 1.31 eV without spin–orbit coupling.", "Within 0.3 eV of their bottom, the conduction bands have minima at Γ (one valley).", "The undoped values hang on the gap, and the coefficient above all on the assumption that electrons and holes have the same relaxation time. At 900 K they hold only for a perfect crystal, since a real one's defects can outnumber so few carriers. At 300 and 600 K the gap is too wide for the sums to give them.", "A null Seebeck coefficient at one doping is where the Fermi level would lie over 0.5 eV beyond the gap, which wasn't calculated.", "The remaining notes are on the crystal's structure and ground state.", "Another structure of this formula, one built by analogy with a form of ZrGeO₄, in space group I4_1/a, lies 20 meV per atom below the crystal."]}, "run_times": {"this_property": ["r²SCAN+SOC single point with band energies, 3 runs (12 atoms, 4×4×4 k-mesh): from 9 s (bands at 16 k-points) to 16 s (bands at 40 k-points) on 16 vCPUs (AMD EPYC), summing to 40 s.", "BoltzTraP2, band interpolation and Boltzmann transport (12 atoms, 24 bands, 68 irreducible k-points): 12 s on 4 vCPUs (AMD EPYC).", "BoltzTraP2, band interpolation and search for valleys (12 atoms, 24 bands, 68 irreducible k-points): 3 s on 4 vCPUs (AMD EPYC).", "Together these used 12 vCPU-minutes."]}}